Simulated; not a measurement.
{"formula": "RbNi(CO3)2", "space_group": "C2/c", "property": "band gap", "method": {"name": "HSE06, without phonons or spin–orbit coupling", "program": "dft", "known_error": "In our tests HSE06 left no gap in two magnets that are measured to have one of about 1 eV or more."}, "notes": ["The calculation keeps the crystal's symmetry, so it could miss a gap that needs orbitals or charges to order, or atoms to pair.", "The remaining notes are on the crystal's structure and ground state.", "r²SCAN+U can choose the wrong magnetic order, or give one to a crystal that really has none."], "caution": "The crystal's structure or ground state is in some doubt; see the notes after the results.", "structure": {"cell": {"a": 8.431, "b": 9.283, "c": 6.935, "beta": 111.89}, "sites": [["Rb", "4e", 0, 0.1011, 0.25], ["Ni", "4e", 0, 0.6546, 0.25], ["C", "8f", 0.1995, 0.3924, 0.2041], ["O", "8f", 0.0705, 0.3404, 0.0586], ["O", "8f", 0.1573, 0.1732, 0.7235], ["O", "8f", 0.1911, 0.4878, 0.7923]], "relaxed_in": "r²SCAN+U (U = 2.4 eV on Ni)", "starting_structure": "a calculated one from the Alexandria database"}, "values": {"band_gap_eV": 0.0, "sizes_of_the_largest_moments_within_atomic_spheres_μB": {"Ni": 1.66}}, "ground_state": {"method": "r²SCAN+U", "program": "dft", "energy_above_hull_meV_per_atom": 88, "band_gap_eV": 0.0, "magnetic_order": "antiferromagnetic", "kind_of_order_is_decided_in_this_method": false}, "notes_on_the_results": {"notes": ["The bands touch, cross or nearly do, so any gap is under 0.05 eV.", "The band edges aren't followed once the gap has closed, so how far the bands overlap or have crossed is unknown.", "The remaining notes are on the crystal's structure and ground state.", "The magnetic order is undecided, since the lowest states are too close to rank with confidence.", "The crystal comes out as a metal with its U, which suits insulators: a U favours moments, and an order of charges or orbitals that would open a gap can be missed."]}, "run_times": {"this_property": ["HSE06 single point with band energies, 2 runs (20 atoms, 63 k-points, bands at 8 k-points, spin-polarised): 2.1 to 5.5 min each on 16 vCPUs (Intel Xeon).", "PBEsol+U single point, 2 runs (20 atoms, 12 k-points, spin-polarised): 19 to 23 s each on 4 vCPUs (Intel Xeon).", "PBEsol+U search for the lowest filling of the orbitals (20 atoms, 12 k-points, spin-polarised, light settings): 26 s on 4 vCPUs (Intel Xeon).", "Together these used 2.1 vCPU-hours."]}}